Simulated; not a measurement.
{"formula": "HfNbC", "space_group": "Pmn2_1", "property": "Bader charges", "method": {"name": "r²SCAN, with Bader's analysis of the density", "program": "our DFT code", "known_error": "In our tests on over 100 crystals, our DFT code's and VASP's mean charges of an element differed by 0.01 e in the median, and by about 0.3 e at most, in perchlorates, where our DFT code's match a calculation with all the electrons."}, "notes": ["A Bader charge is not an oxidation state: in a salt it's usually smaller, and in an alloy it also counts how the atoms share the space.", "Our own script averages the atoms' charges, and gives any maximum of the density on a bond between two like atoms of a non-metal or metalloid to those atoms.", "Electrons between the atoms, as in an electride, count as an atom's unless the density has a maximum there.", "The values leave out spin–orbit coupling."], "values": {"mean_charges_e": {"Hf": 1.36, "Nb": 0.84, "C": -2.2}, "mean_basin_volumes_Å3": {"Hf": 15.2, "Nb": 17.2, "C": 13.1}}, "structure": {"cell": {"a": 3.246, "b": 5.212, "c": 5.378}, "sites": [["Hf", "2a", 0, 0.0274, 0], ["Nb", "2a", 0, 0.4727, 0.3687], ["C", "2a", 0, 0.7404, 0.686]], "relaxed_in": "r²SCAN", "starting_structure": "a calculated one from the Alexandria database"}, "ground_state": {"method": "r²SCAN", "program": "our DFT code", "energy_above_hull_meV_per_atom": 102, "magnetic_order": "none"}, "run_times": {"this_property": ["Our DFT code, r²SCAN single point with Bader charges (6 atoms, 924 k-points): 31 s on 4 vCPUs (AMD EPYC)."]}}